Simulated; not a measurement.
{"formula": "MnInHfS3", "space_group": "Cmcm", "property": "Bader charges", "method": {"name": "r²SCAN, with Bader's analysis of the density", "program": "our DFT code", "known_error": "In our tests on over 100 crystals, our DFT code's and VASP's mean charges of an element differed by 0.01 e in the median, and by about 0.3 e at most, in perchlorates, where our DFT code's match a calculation with all the electrons."}, "notes": ["Sites are numbered by element in the order of the structure's list, and are given only where an element's atoms differ by 0.05 e or more.", "A Bader charge is not an oxidation state: in a salt it's usually smaller, and in an alloy it also counts how the atoms share the space.", "Our own script averages the atoms' charges, and gives any maximum of the density on a bond between two like atoms of a non-metal or metalloid to those atoms.", "Electrons between the atoms, as in an electride, count as an atom's unless the density has a maximum there.", "The values leave out spin–orbit coupling.", "The remaining notes are on the crystal's structure and ground state.", "Without a U, r²SCAN can turn an insulating sulfide or selenide with moments into a metal, as r²SCAN did GaV₄S₈ in our tests, though most such metals had no gap in HSE06 either.", "r²SCAN can give a metal moments that are too large, or that the real one lacks, and can choose the wrong order."], "caution": "The crystal's structure or ground state is in some doubt; see the notes after the results.", "structure": {"cell": {"a": 3.637, "b": 13.741, "c": 10.045}, "sites": [["Mn", "4c", 0, 0.4069, 0.25], ["In", "4c", 0, 0.7282, 0.25], ["Hf", "4a", 0, 0, 0], ["S", "4c", 0, 0.0295, 0.25], ["S", "8f", 0, 0.37, 0.0189]], "relaxed_in": "r²SCAN", "starting_structure": "a calculated one from the Open Quantum Materials Database"}, "values": {"mean_charges_e": {"Mn": 0.99, "In": 0.56, "Hf": 2.12, "S": -1.22}, "charges_of_unlike_sites_e": {"S1": -1.27, "S2": -1.2}, "mean_basin_volumes_Å3": {"Mn": 12.3, "In": 25.9, "Hf": 12.4, "S": 25.0}}, "ground_state": {"method": "r²SCAN", "program": "our DFT code", "energy_above_hull_meV_per_atom": 121, "magnetic_order": "antiferromagnetic"}, "notes_on_the_results": {"notes": ["The remaining notes are on the crystal's structure and ground state.", "The crystal's relaxation moved far from the starting structure."]}, "run_times": {"this_property": ["Our DFT code, r²SCAN single point with Bader charges (24 atoms, 216 k-points, spin-polarised): 2.1 min on 16 vCPUs (AMD EPYC)."]}}